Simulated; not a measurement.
{"formula": "Gd2Ni2Sn", "space_group": "Cmmm", "property": "magnetic ground state among collinear orders", "method": {"name": "r²SCAN", "program": "dft", "known_error": "On compounds whose moments are Gd's in our tests, it told rightly whether a magnet has a net moment or is an antiferromagnet in 74 of 88, and gave a net moment to 14 of the 68 antiferromagnets. Its competing phases and elements may have used any of our builds. Put on one zero, their energies agreed within 0.13 meV per atom in nine of ten, but about one magnetic run in fifty ended in another state."}, "notes": ["The moments are spins alone, and a site's is that within a sphere whose radius is about 0.4 of its atom's shortest bond.", "The values with spin–orbit coupling rest on a further run, with no atom moved and the spins started along c. All the others leave it out.", "r²SCAN can choose the wrong magnetic order in a metal."], "caution": "Some of these results are doubtful; see the notes after them.", "structure": {"cell": {"a": 3.981, "b": 13.906, "c": 3.715}, "sites": [["Gd", "4i", 0, 0.1363, 0], ["Ni", "4j", 0, 0.3018, 0.5], ["Sn", "2c", 0.5, 0, 0.5]], "relaxed_in": "r²SCAN", "starting_structure": "a calculated one from the Open Quantum Materials Database"}, "values": {"magnetic_order": "antiferromagnetic", "kind_of_order_is_decided_in_this_method": false, "net_moment_μB_per_formula_unit": 0.0, "site_moments_μB": {"Gd": [7.08, -7.08]}, "with_spin_orbit": {"sizes_of_spin_moments_μB": {"Gd": 7.06}}, "without_it_on_the_same_k_points": {"sizes_of_spin_moments_μB": {"Gd": 7.08}}, "list_of_orders": [{"order": "the ground state's order (spins opposed in all of the Gd–Gd pairs at 3.70 Å, all at 3.74 Å and none at 3.80 Å)", "energy_meV_per_magnetic_atom": -3.4}, {"order": "parallel spins", "energy_meV_per_magnetic_atom": 0}, {"order": "spins opposed in none of the Gd–Gd pairs at 3.70 Å, none at 3.74 Å and all at 3.80 Å", "energy_meV_per_magnetic_atom": 2.2}, {"order": "spins opposed in half of the Gd–Gd pairs at 3.70 Å, all at 3.74 Å and all at 3.80 Å", "energy_meV_per_magnetic_atom": 6.3}]}, "ground_state": {"method": "r²SCAN", "program": "dft", "energy_above_hull_meV_per_atom": 34}, "notes_on_the_results": {"notes": ["By their coarse meshes of k-points, the list's energies can be several meV off.", "The magnetic order is undecided, since the lowest states are too close to rank with confidence. One of them has a net moment of 14.5 μB per formula unit, and the values are for another. Spins are opposed in all of the Gd–Gd pairs at 3.71 Å and in all at 3.74 Å.", "This is the lowest state found from 12 collinear starts. The list's distances and energies, per Gd, are from rougher runs with fewer k-points, on the structure relaxed from parallel spins. With the two compared states relaxed and with the full k-points, this state lies 3.5 meV per Gd below parallel spins. The list leaves out further states, from +6.8 up."]}}